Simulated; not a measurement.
{"formula": "NbNiSe3", "space_group": "P2_1/m", "property": "plasma frequency and Fermi velocity", "method": {"name": "r²SCAN+rVV10", "program": "The DFT code and BoltzTraP2 26.3.1", "known_error": "In our tests on 28 metals, its plasma frequencies missed the measured ones by 13% in the median and were mostly too high, most of all in the magnets Fe and FeSn, at 1.7 and 2.6 times the measured."}, "notes": ["BoltzTraP2 interpolated the bands from 272 irreducible k-points. The sums over the Fermi surface are at 300 K, without spin–orbit coupling. The plasma frequency is Drude's, unscreened. All electrons are taken to have one mean free path λ, which isn't calculated. Correlations that make electrons heavier are left out."], "structure": {"cell": {"a": 6.043, "b": 3.476, "c": 10.323, "beta": 98.47}, "sites": [["Ni", "2e", 0.178, 0.25, 0.2603], ["Nb", "2e", 0.5066, 0.25, 0.8096], ["Se", "2e", 0.2608, 0.25, 0.0439], ["Se", "2e", 0.682, 0.25, 0.6083], ["Se", "2e", 0.7981, 0.25, 0.2708]], "relaxed_in": "r²SCAN+rVV10", "starting_structure": "a calculated one from the Alexandria database"}, "values": {"plasma_frequency_eV": 2.21, "rms_fermi_velocity_1e5_m_per_s": 3.08, "resistivity_times_mean_free_path_1e-16_ohm_m2": 31.6, "lowest_plasma_frequency_eV": 1.33, "highest_plasma_frequency_eV": 2.96, "resistivity_times_mean_free_path_along_best_axis_1e-16_ohm_m2": 17.9, "resistivity_times_mean_free_path_along_worst_axis_1e-16_ohm_m2": 81.4}, "ground_state": {"method": "r²SCAN+rVV10", "program": "dft", "energy_above_hull_meV_per_atom": 113, "magnetic_order": "none"}, "notes_on_the_results": {"notes": ["The plasma frequency is 2.96 eV along b, 2.05 at 5° from a and 1.33 at 5° from the normal to the ab plane, with a root mean square of 2.21. On their own k-mesh, these sums have 0.42 states per eV and atom at the Fermi level.", "The resistivity times λ is 17.9 × 10⁻¹⁶ Ω m² along b, 37.6 at 6° from a and 81.4 at 6° from the normal to the ab plane, with a harmonic mean of 31.6."]}, "run_times": {"this_property": ["r²SCAN+rVV10 single point with band energies, 3 runs (10 atoms, 210 k-points): from 15 s (bands at 104 k-points) to 26 s (bands at 320 k-points) on 16 vCPUs (Intel Xeon), summing to 61 s.", "BoltzTraP2, band interpolation and Boltzmann transport, 2 runs (10 atoms, 7 bands): 2 s (104 irreducible k-points) and 3 s (272 irreducible k-points) on 4 vCPUs (Intel Xeon).", "Together these used 17 vCPU-minutes."]}}